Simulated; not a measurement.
{"formula": "Ca4Ga2N", "space_group": "I4_1/amd", "property": "electric field gradients and quadrupole couplings", "method": {"name": "r²SCAN", "program": "dft", "known_error": "In our tests on 74 crystals, 83 quadrupole couplings of various elements lay typically 10% from the measured ones, and within 25% four times in five, though small ones can be far off."}, "notes": ["The gradients are for atoms at rest. Vzz is the tensor's principal value of largest size. A coupling is the size of eQVzz/h, for the isotope's tabulated quadrupole moment Q (Stone, IAEA, INDC(NDS)-0833, 2021). A site's number counts its element's sites in the structure's order."], "caution": "Some of these results are doubtful; see the notes after them.", "structure": {"origin_choice": 2, "cell": {"a": 4.779, "c": 28.157}, "sites": [["Ca", "8e", 0, 0.25, 0.1243], ["Ca", "8e", 0, 0.25, 0.7917], ["Ga", "8e", 0, 0.25, 0.2819], ["N", "4a", 0, 0.75, 0.125]], "relaxed_in": "r²SCAN", "starting_structure": "a calculated one, made by putting other elements into a structure from the Materials Project or the Crystallography Open Database and relaxing it with the learned potential PET-OMat"}, "values": {"sites": {"Ca1": {"Vzz_1e21_V_per_m2": -10.1, "asymmetry": 0.03, "isotope": "43Ca", "quadrupole_coupling_size_MHz": 9.97, "highest_NQR_line_MHz": 2.14}, "Ca2": {"Vzz_1e21_V_per_m2": -4.34, "asymmetry": 0.3, "isotope": "43Ca", "quadrupole_coupling_size_MHz": 4.29, "highest_NQR_line_MHz": 0.91}, "Ga": {"Vzz_1e21_V_per_m2": -3.96, "asymmetry": 0.4, "Vzz_axis": "at right angles to c", "isotope": "69Ga", "quadrupole_coupling_size_MHz": 16.4, "highest_NQR_line_MHz": 8.4}, "N": {"Vzz_1e21_V_per_m2": -0.24, "asymmetry": 0.0, "isotope": "14N", "quadrupole_coupling_size_MHz": 0.118, "highest_NQR_line_MHz": 0.089}}}, "ground_state": {"method": "r²SCAN", "program": "dft", "energy_above_hull_meV_per_atom": 5, "magnetic_order": "none"}, "notes_on_the_results": {"notes": ["At Ga, a coarser mesh of k-points changes the gradient by 5%.", "By Löwdin's projections, Ga's p orbital along the axis of Vzz holds 0.97 electrons, and the two across it 0.79 each on average. These counts move charge from anions to cations, so they compare only between sites with like neighbours, and to about 0.03 electron. In our tests an imbalance of under 0.2 electron followed the gradient poorly.", "At Ca1, Ca2 and N, a coarser mesh of k-points may change the gradient by up to a quarter, or by 0.04 × 10²¹ V/m² where it is small."]}, "run_times": {"this_property": ["r²SCAN single point with electric field gradients (14 atoms, 675 k-points): 10 s on 16 vCPUs (AMD EPYC).", "r²SCAN single point with electric field gradients (14 atoms, 288 k-points): 23 s on 4 vCPUs (AMD EPYC).", "r²SCAN single point (14 atoms, 288 k-points): 30 s on 4 vCPUs (AMD EPYC).", "Together these used 6.2 vCPU-minutes."]}}